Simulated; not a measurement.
{"material": "amorphous Sm₀.₆Ga₀.₄O₁.₅ on 4H-SiC", "family": "amorphous insulators on GaN and silicon carbide", "design": {"channel": "4H-SiC", "host": "Sm", "guest": "Ga", "share": 0.4, "nitrogen": 0}, "what": "one periodic stack of amorphous Sm₀.₆Ga₀.₄O₁.₅ and 4H-SiC(0001), with two interfaces", "formula": "Ga16Sm24C120H24O72Si120", "method": "Quenched from the melt with the learned potential PET-MAD, and partly relaxed in r²SCAN (our DFT code) with the channel's inner planes held. The barriers use this stack's line-up, HSE06 edges for the channel, and dielectric-dependent PBE0 edges for the vibrating glass. The channel is two mirrored halves, whose backs are capped with hydrogen and face each other across a gap.", "check_against_measurements": {"summary": "Barriers for holes were compared with 18 photoemission values from three groups, mostly of simple oxides on GaN. A change of insulator within one group's values was 0.63 eV off, against 1.03 eV for predicting no change, but among the metal oxides alone it was hardly better than predicting no change. Barriers for electrons failed the same check (1.6 eV off, no better than no change), and oxynitrides, the interface's own dipole and the other properties are unchecked.", "properties": {"barrier for holes": {"bar": "missed, with an error in a change of 0.63 eV, where 0.5 was allowed and predicting no change gives 1.03", "least_change_taken_as_resolved": "0.65 eV"}}, "failed": {"barrier for electrons": "an error in a change of 1.63 eV, against a bar of 0.50 and 1.60 for predicting no change"}}, "known_limit": "Against 12 measured cases on GaN and SiC, ten of this method's conduction edges were within about 0.8 eV, as often high as low. MgO's was about 3 eV too low, and that of an oxide of Al and Ti 1.5 eV too high. So a change in the barrier for electrons between insulators was no better than predicting none. Where our DFT code holds a lanthanide's 4f shell in the core, it uses pslibrary's PAW files with an added f projector. That projector was set by agreement with VASP, so a repeat in VASP isn't wholly independent.", "caveats": ["The learned potential treated Sm as Y. DFT has Sm with its 4f shell in the core, so the edges leave out any 4f levels.", "By our own rule, a cell is partly crystallised if its cations' strongest Bragg peak is over half a perfect crystal's. Glassy ones have 0.15 to 0.4 of it, and some lie between.", "The hybrid's gaps of these glasses can miss those of real films by about 2 eV either way. Silica's is 9.9 eV against a measured 8.9 (Afanas'ev and Stesmans, 2000), and MgO's barriers on GaN are 2.3 eV for holes and 0.1 for electrons, against a measured 1.2 and 2.8 (Supardan and colleagues, 2019)."], "quench_ps": 13.8, "partly_crystallised": false, "strongest_bragg_peak_of_the_cations": 0.272, "barriers_ev": {"electrons": -0.172, "holes": 2.341}, "r2scan_gap_at_one_k_point_ev": 2.417, "largest_force_left_ev_angstrom": 0.077, "structure_from_learned_potential": {"lattice_angstrom": [[9.228, 5.328, 0.0], [-9.228, 5.328, 0.0], [0.0, 0.0, 44.616]], "sites_fractional": [["Si", 0.9956, 0.4972, 0.6134], ["Si", 0.1611, 0.8291, 0.6153], ["Si", 0.9998, 0.004, 0.6141], ["Si", 0.1642, 0.3333, 0.614], ["Si", 0.329, 0.6658, 0.6155], ["Si", 0.3296, 0.1679, 0.6138], ["Si", 0.5003, 0.4986, 0.6147], ["Si", 0.6666, 0.8357, 0.6146], ["Si", 0.496, 0.0001, 0.6132], ["Si", 0.6683, 0.3342, 0.6151], ["Si", 0.832, 0.6667, 0.6151], ["Si", 0.8312, 0.166, 0.6128], ["C", 0.1635, 0.6651, 0.6004], ["C", 0.3284, 0.9985, 0.6008], ["C", 0.1655, 0.1682, 0.5993], ["C", 0.3336, 0.5008, 0.601], ["C", 0.4979, 0.8329, 0.6007], ["C", 0.5006, 0.3326, 0.6008], ["C", 0.6658, 0.6678, 0.601], ["C", 0.8317, 1.0, 0.5997], ["C", 0.6642, 0.1672, 0.5999], ["C", 0.8309, 0.5007, 0.6], ["C", 0.9976, 0.8336, 0.601], ["C", 0.9977, 0.3323, 0.5996], ["Si", 0.1662, 0.6665, 0.558], ["Si", 0.3321, 0.9994, 0.558], ["Si", 0.1664, 0.1669, 0.5575], ["Si", 0.3336, 0.5003, 0.5583], ["Si", 0.4996, 0.8329, 0.5581], ["Si", 0.5003, 0.3333, 0.5581], ["Si", 0.6666, 0.667, 0.5582], ["Si", 0.833, 0.9998, 0.5576], ["Si", 0.6661, 0.1671, 0.5576], ["Si", 0.8327, 0.5003, 0.5578], ["Si", 0.9995, 0.8331, 0.5582], ["Si", 0.9998, 0.3331, 0.5575], ["C", 0.1667, 0.5, 0.5438], ["C", 0.3333, 0.8333, 0.5438], ["C", 0.1667, 1.0, 0.5438], ["C", 0.3333, 0.3333, 0.5438], ["C", 0.5, 0.6667, 0.5438], ["C", 0.5, 0.1667, 0.5438], ["C", 0.6667, 0.5, 0.5438], ["C", 0.8333, 0.8333, 0.5438], ["C", 0.6667, 1.0, 0.5438], ["C", 0.8333, 0.3333, 0.5438], ["C", 0.0, 0.6667, 0.5438], ["C", 0.0, 0.1667, 0.5438], ["Si", 0.1667, 0.5, 0.5014], ["Si", 0.3333, 0.8333, 0.5014], ["Si", 0.1667, 1.0, 0.5014], ["Si", 0.3333, 0.3333, 0.5014], ["Si", 0.5, 0.6667, 0.5014], ["Si", 0.5, 0.1667, 0.5014], ["Si", 0.6667, 0.5, 0.5014], ["Si", 0.8333, 0.8333, 0.5014], ["Si", 0.6667, 1.0, 0.5014], ["Si", 0.8333, 0.3333, 0.5014], ["Si", 0.0, 0.6667, 0.5014], ["Si", 0.0, 0.1667, 0.5014], ["C", 0.1667, 0.6667, 0.4872], ["C", 0.3333, 0.0, 0.4872], ["C", 0.1667, 0.1667, 0.4872], ["C", 0.3333, 0.5, 0.4872], ["C", 0.5, 0.8333, 0.4872], ["C", 0.5, 0.3333, 0.4872], ["C", 0.6667, 0.6667, 0.4872], ["C", 0.8333, 0.0, 0.4872], ["C", 0.6667, 0.1667, 0.4872], ["C", 0.8333, 0.5, 0.4872], ["C", 0.0, 0.8333, 0.4872], ["C", 0.0, 0.3333, 0.4872], ["Si", 0.1667, 0.6667, 0.4449], ["Si", 0.3333, 0.0, 0.4449], ["Si", 0.1667, 0.1667, 0.4449], ["Si", 0.3333, 0.5, 0.4449], ["Si", 0.5, 0.8333, 0.4449], ["Si", 0.5, 0.3333, 0.4449], ["Si", 0.6667, 0.6667, 0.4449], ["Si", 0.8333, 0.0, 0.4449], ["Si", 0.6667, 0.1667, 0.4449], ["Si", 0.8333, 0.5, 0.4449], ["Si", 0.0, 0.8333, 0.4449], ["Si", 0.0, 0.3333, 0.4449], ["C", 1.0, 0.5, 0.4309], ["C", 0.1667, 0.8333, 0.4309], ["C", 0.0, 0.0, 0.4309], ["C", 0.1667, 0.3333, 0.4309], ["C", 0.3333, 0.6667, 0.4309], ["C", 0.3333, 0.1667, 0.4309], ["C", 0.5, 0.5, 0.4309], ["C", 0.6667, 0.8333, 0.4309], ["C", 0.5, 1.0, 0.4309], ["C", 0.6667, 0.3333, 0.4309], ["C", 0.8333, 0.6667, 0.4309], ["C", 0.8333, 0.1667, 0.4309], ["Si", 1.0, 0.5, 0.3885], ["Si", 0.1667, 0.8333, 0.3885], ["Si", 0.0, 0.0, 0.3885], ["Si", 0.1667, 0.3333, 0.3885], ["Si", 0.3333, 0.6667, 0.3885], ["Si", 0.3333, 0.1667, 0.3885], ["Si", 0.5, 0.5, 0.3885], ["Si", 0.6667, 0.8333, 0.3885], ["Si", 0.5, 1.0, 0.3885], ["Si", 0.6667, 0.3333, 0.3885], ["Si", 0.8333, 0.6667, 0.3885], ["Si", 0.8333, 0.1667, 0.3885], ["C", 0.1667, 0.6667, 0.3743], ["C", 0.3333, 0.0, 0.3743], ["C", 0.1667, 0.1667, 0.3743], ["C", 0.3333, 0.5, 0.3743], ["C", 0.5, 0.8333, 0.3743], ["C", 0.5, 0.3333, 0.3743], ["C", 0.6667, 0.6667, 0.3743], ["C", 0.8333, 0.0, 0.3743], ["C", 0.6667, 0.1667, 0.3743], ["C", 0.8333, 0.5, 0.3743], ["C", 0.0, 0.8333, 0.3743], ["C", 0.0, 0.3333, 0.3743], ["H", 0.1667, 0.6667, 0.3504], ["H", 0.3333, 0.0, 0.3504], ["H", 0.1667, 0.1667, 0.3504], ["H", 0.3333, 0.5, 0.3504], ["H", 0.5, 0.8333, 0.3504], ["H", 0.5, 0.3333, 0.3504], ["H", 0.6667, 0.6667, 0.3504], ["H", 0.8333, 0.0, 0.3504], ["H", 0.6667, 0.1667, 0.3504], ["H", 0.8333, 0.5, 0.3504], ["H", 0.0, 0.8333, 0.3504], ["H", 0.0, 0.3333, 0.3504], ["Si", 0.0031, 0.5012, 0.9984], ["Si", 0.1622, 0.8276, 0.0003], ["Si", 0.0029, 0.0013, 0.9977], ["Si", 0.1702, 0.335, 0.998], ["Si", 0.3342, 0.6689, 0.0017], ["Si", 0.3331, 0.1669, 0.0001], ["Si", 0.5011, 0.5022, 0.0005], ["Si", 0.6707, 0.8347, 0.0019], ["Si", 0.503, 0.0008, 0.9996], ["Si", 0.6687, 0.3345, 0.9981], ["Si", 0.8316, 0.6685, 0.0015], ["Si", 0.8369, 0.1688, 0.9974], ["C", 0.1655, 0.6653, 0.0149], ["C", 0.3329, 0.9981, 0.0131], ["C", 0.1673, 0.1678, 0.0133], ["C", 0.3341, 0.5002, 0.014], ["C", 0.5031, 0.8358, 0.0146], ["C", 0.5016, 0.3342, 0.0133], ["C", 0.6657, 0.6663, 0.0154], ["C", 0.8377, 0.0037, 0.0133], ["C", 0.6697, 0.1685, 0.0128], ["C", 0.835, 0.5009, 0.0131], ["C", 0.9998, 0.8348, 0.014], ["C", 0.0023, 0.3342, 0.0124], ["Si", 0.1657, 0.666, 0.0567], ["Si", 0.3332, 0.9996, 0.056], ["Si", 0.1663, 0.1668, 0.0558], ["Si", 0.333, 0.4994, 0.0564], ["Si", 0.5007, 0.8342, 0.0567], ["Si", 0.5005, 0.3335, 0.0561], ["Si", 0.6662, 0.6663, 0.0571], ["Si", 0.8348, 0.0015, 0.0559], ["Si", 0.6676, 0.1672, 0.0557], ["Si", 0.8338, 0.4998, 0.0559], ["Si", 0.0001, 0.8341, 0.0563], ["Si", 0.0004, 0.3333, 0.0555], ["C", 0.1667, 0.5, 0.0704], ["C", 0.3333, 0.8333, 0.0704], ["C", 0.1667, 1.0, 0.0704], ["C", 0.3333, 0.3333, 0.0704], ["C", 0.5, 0.6667, 0.0704], ["C", 0.5, 0.1667, 0.0704], ["C", 0.6667, 0.5, 0.0704], ["C", 0.8333, 0.8333, 0.0704], ["C", 0.6667, 1.0, 0.0704], ["C", 0.8333, 0.3333, 0.0704], ["C", 0.0, 0.6667, 0.0704], ["C", 0.0, 0.1667, 0.0704], ["Si", 0.1667, 0.5, 0.1129], ["Si", 0.3333, 0.8333, 0.1129], ["Si", 0.1667, 1.0, 0.1129], ["Si", 0.3333, 0.3333, 0.1129], ["Si", 0.5, 0.6667, 0.1129], ["Si", 0.5, 0.1667, 0.1129], ["Si", 0.6667, 0.5, 0.1129], ["Si", 0.8333, 0.8333, 0.1129], ["Si", 0.6667, 1.0, 0.1129], ["Si", 0.8333, 0.3333, 0.1129], ["Si", 0.0, 0.6667, 0.1129], ["Si", 0.0, 0.1667, 0.1129], ["C", 0.1667, 0.6667, 0.127], ["C", 0.3333, 0.0, 0.127], ["C", 0.1667, 0.1667, 0.127], ["C", 0.3333, 0.5, 0.127], ["C", 0.5, 0.8333, 0.127], ["C", 0.5, 0.3333, 0.127], ["C", 0.6667, 0.6667, 0.127], ["C", 0.8333, 0.0, 0.127], ["C", 0.6667, 0.1667, 0.127], ["C", 0.8333, 0.5, 0.127], ["C", 0.0, 0.8333, 0.127], ["C", 0.0, 0.3333, 0.127], ["Si", 0.1667, 0.6667, 0.1693], ["Si", 0.3333, 0.0, 0.1693], ["Si", 0.1667, 0.1667, 0.1693], ["Si", 0.3333, 0.5, 0.1693], ["Si", 0.5, 0.8333, 0.1693], ["Si", 0.5, 0.3333, 0.1693], ["Si", 0.6667, 0.6667, 0.1693], ["Si", 0.8333, 0.0, 0.1693], ["Si", 0.6667, 0.1667, 0.1693], ["Si", 0.8333, 0.5, 0.1693], ["Si", 0.0, 0.8333, 0.1693], ["Si", 0.0, 0.3333, 0.1693], ["C", 1.0, 0.5, 0.1833], ["C", 0.1667, 0.8333, 0.1833], ["C", 0.0, 0.0, 0.1833], ["C", 0.1667, 0.3333, 0.1833], ["C", 0.3333, 0.6667, 0.1833], ["C", 0.3333, 0.1667, 0.1833], ["C", 0.5, 0.5, 0.1833], ["C", 0.6667, 0.8333, 0.1833], ["C", 0.5, 1.0, 0.1833], ["C", 0.6667, 0.3333, 0.1833], ["C", 0.8333, 0.6667, 0.1833], ["C", 0.8333, 0.1667, 0.1833], ["Si", 1.0, 0.5, 0.2257], ["Si", 0.1667, 0.8333, 0.2257], ["Si", 0.0, 0.0, 0.2257], ["Si", 0.1667, 0.3333, 0.2257], ["Si", 0.3333, 0.6667, 0.2257], ["Si", 0.3333, 0.1667, 0.2257], ["Si", 0.5, 0.5, 0.2257], ["Si", 0.6667, 0.8333, 0.2257], ["Si", 0.5, 1.0, 0.2257], ["Si", 0.6667, 0.3333, 0.2257], ["Si", 0.8333, 0.6667, 0.2257], ["Si", 0.8333, 0.1667, 0.2257], ["C", 0.1667, 0.6667, 0.2399], ["C", 0.3333, 0.0, 0.2399], ["C", 0.1667, 0.1667, 0.2399], ["C", 0.3333, 0.5, 0.2399], ["C", 0.5, 0.8333, 0.2399], ["C", 0.5, 0.3333, 0.2399], ["C", 0.6667, 0.6667, 0.2399], ["C", 0.8333, 0.0, 0.2399], ["C", 0.6667, 0.1667, 0.2399], ["C", 0.8333, 0.5, 0.2399], ["C", 0.0, 0.8333, 0.2399], ["C", 0.0, 0.3333, 0.2399], ["H", 0.1667, 0.6667, 0.2639], ["H", 0.3333, 0.0, 0.2639], ["H", 0.1667, 0.1667, 0.2639], ["H", 0.3333, 0.5, 0.2639], ["H", 0.5, 0.8333, 0.2639], ["H", 0.5, 0.3333, 0.2639], ["H", 0.6667, 0.6667, 0.2639], ["H", 0.8333, 0.0, 0.2639], ["H", 0.6667, 0.1667, 0.2639], ["H", 0.8333, 0.5, 0.2639], ["H", 0.0, 0.8333, 0.2639], ["H", 0.0, 0.3333, 0.2639], ["O", 0.3279, 0.675, 0.9662], ["O", 0.7971, 0.1865, 0.8299], ["Sm", 0.7763, 0.7149, 0.8174], ["Ga", 0.927, 0.4744, 0.7782], ["O", 0.4471, 0.1514, 0.7142], ["O", 0.5458, 0.73, 0.9174], ["Sm", 0.7283, 0.603, 0.7429], ["Sm", 0.4593, 0.6977, 0.8712], ["Sm", 0.0254, 0.348, 0.9269], ["Ga", 0.672, 0.5049, 0.6749], ["Ga", 0.656, 0.6687, 0.942], ["O", 0.5342, 0.1729, 0.826], ["Sm", 0.3667, 0.7886, 0.7469], ["O", 0.6981, 0.4296, 0.7105], ["O", 0.004, 0.4545, 0.815], ["O", 0.6794, 0.8297, 0.9653], ["O", 0.7258, 0.5959, 0.9112], ["O", 0.3916, 0.8617, 0.9067], ["O", 0.1484, 0.8135, 0.9635], ["O", 0.0499, 0.1724, 0.8227], ["O", 0.5589, 0.916, 0.8519], ["Sm", 0.9514, 0.6462, 0.9325], ["O", 0.2298, 0.8388, 0.7202], ["O", 0.369, 0.3263, 0.8195], ["Ga", 0.6399, 0.991, 0.6703], ["Ga", 0.071, 0.8012, 0.7487], ["Ga", 0.0817, 0.8441, 0.8654], ["O", 0.1798, 0.3388, 0.9611], ["O", 0.3578, 0.8786, 0.7954], ["O", 0.5394, 0.8528, 0.7044], ["O", 0.2983, 0.5642, 0.7746], ["O", 0.3205, 0.1691, 0.6506], ["O", 0.5063, 0.5109, 0.963], ["Sm", 0.4362, 0.6074, 0.6855], ["Sm", 0.3176, 0.9835, 0.937], ["Ga", 0.1881, 0.2052, 0.6737], ["O", 0.282, 0.3537, 0.7054], ["O", 0.3211, 0.6645, 0.6519], ["O", 0.1286, 0.2252, 0.7611], ["Sm", 0.1311, 0.399, 0.7361], ["Sm", 0.8516, 0.0246, 0.8551], ["Ga", 0.6288, 0.5375, 0.875], ["O", 0.9566, 0.8845, 0.845], ["O", 0.5116, 0.4947, 0.6517], ["O", 0.3134, 0.5527, 0.8351], ["O", 0.6909, 0.1519, 0.8998], ["O", 0.6723, 0.8496, 0.652], ["O", 0.8271, 0.6633, 0.6524], ["Sm", 0.3112, 0.0685, 0.807], ["Sm", 0.638, 0.2411, 0.7391], ["O", 0.4344, 0.4464, 0.8842], ["O", 0.1628, 0.9848, 0.7673], ["Sm", 0.8812, 0.4022, 0.8596], ["O", 0.2685, 0.6099, 0.714], ["O", 0.8179, 0.6733, 0.9648], ["O", 0.8395, 0.1696, 0.9601], ["O", 0.0038, 0.017, 0.6503], ["Sm", 0.2154, 0.3274, 0.8608], ["Sm", 0.8958, 0.8584, 0.687], ["O", 0.2386, 0.5304, 0.9054], ["Ga", 0.8416, 0.3181, 0.6748], ["O", 0.0554, 0.6638, 0.8543], ["O", 0.4947, 0.0032, 0.6504], ["O", 0.8959, 0.766, 0.7738], ["Sm", 0.292, 0.193, 0.7379], ["Sm", 0.6067, 0.0078, 0.8068], ["Ga", 0.3849, 0.4943, 0.8005], ["O", 0.1605, 0.3299, 0.6504], ["O", 0.005, 0.3026, 0.8752], ["O", 0.671, 0.3408, 0.9616], ["Sm", 0.4877, 0.0624, 0.8716], ["Sm", 0.3608, 0.3349, 0.9302], ["O", 0.8156, 0.1606, 0.6498], ["O", 0.6991, 0.4756, 0.8419], ["O", 0.5048, 0.9994, 0.9625], ["O", 0.266, 0.9772, 0.8527], ["Ga", 0.6984, 0.9853, 0.7276], ["O", 0.9461, 0.7184, 0.7159], ["O", 0.4761, 0.2073, 0.9098], ["O", 0.1419, 0.0495, 0.7], ["O", 0.7682, 0.9244, 0.8056], ["O", 0.1614, 0.1907, 0.9047], ["O", 0.6504, 0.7045, 0.8562], ["O", 0.1559, 0.8189, 0.6521], ["O", 0.0885, 0.6503, 0.7688], ["Ga", 0.9623, 0.2649, 0.8059], ["O", 0.3314, 0.1651, 0.9633], ["O", 0.6564, 0.6515, 0.7006], ["O", 0.8619, 0.4333, 0.9085], ["O", 0.4678, 0.2379, 0.7725], ["Ga", 0.6732, 0.2895, 0.9232], ["O", 0.845, 0.95, 0.73], ["Sm", 0.1073, 0.6374, 0.6872], ["Sm", 0.2029, 0.6695, 0.8164], ["Ga", 0.3542, 0.689, 0.9279], ["O", 0.0086, 0.9997, 0.9613], ["O", 0.5947, 0.008, 0.7572], ["Ga", 0.0205, 0.0127, 0.9206], ["O", 0.9826, 0.4833, 0.6498], ["O", 0.8515, 0.9849, 0.9041], ["O", 0.5761, 0.5545, 0.7887], ["O", 0.9702, 0.4132, 0.7056], ["O", 0.9134, 0.2973, 0.7666], ["O", 0.0775, 0.8744, 0.9076], ["O", 0.6856, 0.3454, 0.6527], ["Ga", 0.5677, 0.3609, 0.8073], ["Sm", 0.6724, 0.9809, 0.9313], ["O", 0.7203, 0.1374, 0.7012], ["Sm", 0.9633, 0.0081, 0.7747], ["Sm", 0.3196, 0.0015, 0.6819], ["O", 0.7433, 0.4378, 0.7759], ["O", 0.0062, 0.5039, 0.9614]]}, "structure_after_r2scan": {"lattice_angstrom": [[9.228, 5.328, 0.0], [-9.228, 5.328, 0.0], [0.0, 0.0, 44.616]], "sites_fractional": [["Si", 0.997, 0.4954, 0.6128], ["Si", 0.1597, 0.8281, 0.6149], ["Si", 0.0015, 0.0057, 0.6134], ["Si", 0.1662, 0.3343, 0.6137], ["Si", 0.3303, 0.668, 0.6144], ["Si", 0.3315, 0.1679, 0.6135], ["Si", 0.5002, 0.4972, 0.6138], ["Si", 0.6681, 0.8347, 0.6137], ["Si", 0.499, 0.9999, 0.6123], ["Si", 0.6684, 0.3334, 0.6147], ["Si", 0.832, 0.6642, 0.6148], ["Si", 0.8323, 0.1651, 0.6117], ["C", 0.1631, 0.6648, 0.5999], ["C", 0.3296, 0.9978, 0.6009], ["C", 0.1677, 0.169, 0.5991], ["C", 0.3344, 0.5015, 0.6006], ["C", 0.5001, 0.8333, 0.5999], ["C", 0.5012, 0.3317, 0.6003], ["C", 0.6665, 0.6664, 0.6007], ["C", 0.8329, 0.9995, 0.5991], ["C", 0.6657, 0.1675, 0.5994], ["C", 0.832, 0.4996, 0.5998], ["C", 0.9968, 0.8335, 0.6009], ["C", 0.9993, 0.3315, 0.5991], ["Si", 0.1659, 0.6663, 0.5578], ["Si", 0.3321, 0.9992, 0.558], ["Si", 0.1669, 0.1672, 0.5574], ["Si", 0.3336, 0.5003, 0.5581], ["Si", 0.5001, 0.833, 0.5577], ["Si", 0.5005, 0.3329, 0.5578], ["Si", 0.6668, 0.6668, 0.558], ["Si", 0.8332, 0.9997, 0.5573], ["Si", 0.6664, 0.1673, 0.5574], ["Si", 0.8328, 0.5, 0.5577], ["Si", 0.9991, 0.833, 0.5582], ["Si", 0.0001, 0.3329, 0.5573], ["C", 0.1667, 0.5, 0.5438], ["C", 0.3333, 0.8333, 0.5438], ["C", 0.1667, 1.0, 0.5438], ["C", 0.3333, 0.3333, 0.5438], ["C", 0.5, 0.6667, 0.5438], ["C", 0.5, 0.1667, 0.5438], ["C", 0.6667, 0.5, 0.5438], ["C", 0.8333, 0.8333, 0.5438], ["C", 0.6667, 1.0, 0.5438], ["C", 0.8333, 0.3333, 0.5438], ["C", 0.0, 0.6667, 0.5438], ["C", 0.0, 0.1667, 0.5438], ["Si", 0.1667, 0.5, 0.5014], ["Si", 0.3333, 0.8333, 0.5014], ["Si", 0.1667, 1.0, 0.5014], ["Si", 0.3333, 0.3333, 0.5014], ["Si", 0.5, 0.6667, 0.5014], ["Si", 0.5, 0.1667, 0.5014], ["Si", 0.6667, 0.5, 0.5014], ["Si", 0.8333, 0.8333, 0.5014], ["Si", 0.6667, 1.0, 0.5014], ["Si", 0.8333, 0.3333, 0.5014], ["Si", 0.0, 0.6667, 0.5014], ["Si", 0.0, 0.1667, 0.5014], ["C", 0.1667, 0.6667, 0.4872], ["C", 0.3333, 0.0, 0.4872], ["C", 0.1667, 0.1667, 0.4872], ["C", 0.3333, 0.5, 0.4872], ["C", 0.5, 0.8333, 0.4872], ["C", 0.5, 0.3333, 0.4872], ["C", 0.6667, 0.6667, 0.4872], ["C", 0.8333, 0.0, 0.4872], ["C", 0.6667, 0.1667, 0.4872], ["C", 0.8333, 0.5, 0.4872], ["C", 0.0, 0.8333, 0.4872], ["C", 0.0, 0.3333, 0.4872], ["Si", 0.1667, 0.6667, 0.4449], ["Si", 0.3333, 0.0, 0.4449], ["Si", 0.1667, 0.1667, 0.4449], ["Si", 0.3333, 0.5, 0.4449], ["Si", 0.5, 0.8333, 0.4449], ["Si", 0.5, 0.3333, 0.4449], ["Si", 0.6667, 0.6667, 0.4449], ["Si", 0.8333, 0.0, 0.4449], ["Si", 0.6667, 0.1667, 0.4449], ["Si", 0.8333, 0.5, 0.4449], ["Si", 0.0, 0.8333, 0.4449], ["Si", 0.0, 0.3333, 0.4449], ["C", 1.0, 0.5, 0.4309], ["C", 0.1667, 0.8333, 0.4309], ["C", 0.0, 0.0, 0.4309], ["C", 0.1667, 0.3333, 0.4309], ["C", 0.3333, 0.6667, 0.4309], ["C", 0.3333, 0.1667, 0.4309], ["C", 0.5, 0.5, 0.4309], ["C", 0.6667, 0.8333, 0.4309], ["C", 0.5, 1.0, 0.4309], ["C", 0.6667, 0.3333, 0.4309], ["C", 0.8333, 0.6667, 0.4309], ["C", 0.8333, 0.1667, 0.4309], ["Si", 1.0, 0.5, 0.3885], ["Si", 0.1667, 0.8333, 0.3885], ["Si", 0.0, 0.0, 0.3885], ["Si", 0.1667, 0.3333, 0.3885], ["Si", 0.3333, 0.6667, 0.3885], ["Si", 0.3333, 0.1667, 0.3885], ["Si", 0.5, 0.5, 0.3885], ["Si", 0.6667, 0.8333, 0.3885], ["Si", 0.5, 1.0, 0.3885], ["Si", 0.6667, 0.3333, 0.3885], ["Si", 0.8333, 0.6667, 0.3885], ["Si", 0.8333, 0.1667, 0.3885], ["C", 0.1667, 0.6667, 0.3743], ["C", 0.3333, 0.0, 0.3743], ["C", 0.1667, 0.1667, 0.3743], ["C", 0.3333, 0.5, 0.3743], ["C", 0.5, 0.8333, 0.3743], ["C", 0.5, 0.3333, 0.3743], ["C", 0.6667, 0.6667, 0.3743], ["C", 0.8333, 0.0, 0.3743], ["C", 0.6667, 0.1667, 0.3743], ["C", 0.8333, 0.5, 0.3743], ["C", 0.0, 0.8333, 0.3743], ["C", 0.0, 0.3333, 0.3743], ["H", 0.1667, 0.6667, 0.3504], ["H", 0.3333, 0.0, 0.3504], ["H", 0.1667, 0.1667, 0.3504], ["H", 0.3333, 0.5, 0.3504], ["H", 0.5, 0.8333, 0.3504], ["H", 0.5, 0.3333, 0.3504], ["H", 0.6667, 0.6667, 0.3504], ["H", 0.8333, 0.0, 0.3504], ["H", 0.6667, 0.1667, 0.3504], ["H", 0.8333, 0.5, 0.3504], ["H", 0.0, 0.8333, 0.3504], ["H", 0.0, 0.3333, 0.3504], ["Si", 0.0022, 0.499, 0.9992], ["Si", 0.1606, 0.8257, 0.0014], ["Si", 0.0029, 0.0002, 0.9987], ["Si", 0.1691, 0.3343, 0.9987], ["Si", 0.3336, 0.6683, 0.0017], ["Si", 0.3331, 0.1678, 0.0009], ["Si", 0.5002, 0.5008, 0.0023], ["Si", 0.67, 0.8327, 0.0027], ["Si", 0.5027, 0.0006, 0.0008], ["Si", 0.668, 0.334, 0.9991], ["Si", 0.8311, 0.6675, 0.0025], ["Si", 0.8343, 0.1657, 0.9986], ["C", 0.1655, 0.6639, 0.0152], ["C", 0.3318, 0.9976, 0.0134], ["C", 0.1667, 0.1673, 0.0138], ["C", 0.333, 0.5001, 0.0144], ["C", 0.5025, 0.8345, 0.0149], ["C", 0.5014, 0.3333, 0.0142], ["C", 0.6656, 0.6654, 0.0162], ["C", 0.8369, 0.0017, 0.0138], ["C", 0.6688, 0.168, 0.0136], ["C", 0.8349, 0.5003, 0.0136], ["C", 0.9991, 0.8338, 0.0147], ["C", 0.0009, 0.3321, 0.0129], ["Si", 0.1658, 0.6656, 0.0568], ["Si", 0.3328, 0.9994, 0.0562], ["Si", 0.1661, 0.1668, 0.0561], ["Si", 0.3326, 0.4995, 0.0565], ["Si", 0.5004, 0.8337, 0.0568], ["Si", 0.5004, 0.3332, 0.0565], ["Si", 0.6663, 0.6662, 0.0576], ["Si", 0.8347, 0.001, 0.0562], ["Si", 0.6674, 0.1671, 0.0561], ["Si", 0.8337, 0.4996, 0.0562], ["Si", 0.9999, 0.8338, 0.0567], ["Si", 0.0001, 0.3329, 0.0557], ["C", 0.1667, 0.5, 0.0704], ["C", 0.3333, 0.8333, 0.0704], ["C", 0.1667, 1.0, 0.0704], ["C", 0.3333, 0.3333, 0.0704], ["C", 0.5, 0.6667, 0.0704], ["C", 0.5, 0.1667, 0.0704], ["C", 0.6667, 0.5, 0.0704], ["C", 0.8333, 0.8333, 0.0704], ["C", 0.6667, 1.0, 0.0704], ["C", 0.8333, 0.3333, 0.0704], ["C", 0.0, 0.6667, 0.0704], ["C", 0.0, 0.1667, 0.0704], ["Si", 0.1667, 0.5, 0.1129], ["Si", 0.3333, 0.8333, 0.1129], ["Si", 0.1667, 1.0, 0.1129], ["Si", 0.3333, 0.3333, 0.1129], ["Si", 0.5, 0.6667, 0.1129], ["Si", 0.5, 0.1667, 0.1129], ["Si", 0.6667, 0.5, 0.1129], ["Si", 0.8333, 0.8333, 0.1129], ["Si", 0.6667, 1.0, 0.1129], ["Si", 0.8333, 0.3333, 0.1129], ["Si", 0.0, 0.6667, 0.1129], ["Si", 0.0, 0.1667, 0.1129], ["C", 0.1667, 0.6667, 0.127], ["C", 0.3333, 0.0, 0.127], ["C", 0.1667, 0.1667, 0.127], ["C", 0.3333, 0.5, 0.127], ["C", 0.5, 0.8333, 0.127], ["C", 0.5, 0.3333, 0.127], ["C", 0.6667, 0.6667, 0.127], ["C", 0.8333, 0.0, 0.127], ["C", 0.6667, 0.1667, 0.127], ["C", 0.8333, 0.5, 0.127], ["C", 0.0, 0.8333, 0.127], ["C", 0.0, 0.3333, 0.127], ["Si", 0.1667, 0.6667, 0.1693], ["Si", 0.3333, 0.0, 0.1693], ["Si", 0.1667, 0.1667, 0.1693], ["Si", 0.3333, 0.5, 0.1693], ["Si", 0.5, 0.8333, 0.1693], ["Si", 0.5, 0.3333, 0.1693], ["Si", 0.6667, 0.6667, 0.1693], ["Si", 0.8333, 0.0, 0.1693], ["Si", 0.6667, 0.1667, 0.1693], ["Si", 0.8333, 0.5, 0.1693], ["Si", 0.0, 0.8333, 0.1693], ["Si", 0.0, 0.3333, 0.1693], ["C", 1.0, 0.5, 0.1833], ["C", 0.1667, 0.8333, 0.1833], ["C", 0.0, 0.0, 0.1833], ["C", 0.1667, 0.3333, 0.1833], ["C", 0.3333, 0.6667, 0.1833], ["C", 0.3333, 0.1667, 0.1833], ["C", 0.5, 0.5, 0.1833], ["C", 0.6667, 0.8333, 0.1833], ["C", 0.5, 1.0, 0.1833], ["C", 0.6667, 0.3333, 0.1833], ["C", 0.8333, 0.6667, 0.1833], ["C", 0.8333, 0.1667, 0.1833], ["Si", 1.0, 0.5, 0.2257], ["Si", 0.1667, 0.8333, 0.2257], ["Si", 0.0, 0.0, 0.2257], ["Si", 0.1667, 0.3333, 0.2257], ["Si", 0.3333, 0.6667, 0.2257], ["Si", 0.3333, 0.1667, 0.2257], ["Si", 0.5, 0.5, 0.2257], ["Si", 0.6667, 0.8333, 0.2257], ["Si", 0.5, 1.0, 0.2257], ["Si", 0.6667, 0.3333, 0.2257], ["Si", 0.8333, 0.6667, 0.2257], ["Si", 0.8333, 0.1667, 0.2257], ["C", 0.1667, 0.6667, 0.2399], ["C", 0.3333, 0.0, 0.2399], ["C", 0.1667, 0.1667, 0.2399], ["C", 0.3333, 0.5, 0.2399], ["C", 0.5, 0.8333, 0.2399], ["C", 0.5, 0.3333, 0.2399], ["C", 0.6667, 0.6667, 0.2399], ["C", 0.8333, 0.0, 0.2399], ["C", 0.6667, 0.1667, 0.2399], ["C", 0.8333, 0.5, 0.2399], ["C", 0.0, 0.8333, 0.2399], ["C", 0.0, 0.3333, 0.2399], ["H", 0.1667, 0.6667, 0.2639], ["H", 0.3333, 0.0, 0.2639], ["H", 0.1667, 0.1667, 0.2639], ["H", 0.3333, 0.5, 0.2639], ["H", 0.5, 0.8333, 0.2639], ["H", 0.5, 0.3333, 0.2639], ["H", 0.6667, 0.6667, 0.2639], ["H", 0.8333, 0.0, 0.2639], ["H", 0.6667, 0.1667, 0.2639], ["H", 0.8333, 0.5, 0.2639], ["H", 0.0, 0.8333, 0.2639], ["H", 0.0, 0.3333, 0.2639], ["O", 0.33, 0.6817, 0.966], ["O", 0.7969, 0.1931, 0.8276], ["Sm", 0.8024, 0.7048, 0.821], ["Ga", 0.9351, 0.4866, 0.7795], ["O", 0.4564, 0.1251, 0.7178], ["O", 0.5357, 0.7065, 0.9192], ["Sm", 0.7149, 0.6142, 0.7442], ["Sm", 0.4742, 0.701, 0.8705], ["Sm", 0.0065, 0.3255, 0.9272], ["Ga", 0.662, 0.5029, 0.6749], ["Ga", 0.6541, 0.6613, 0.9444], ["O", 0.5259, 0.173, 0.8289], ["Sm", 0.362, 0.7844, 0.7467], ["O", 0.6575, 0.4237, 0.7121], ["O", 0.0122, 0.4626, 0.8162], ["O", 0.6798, 0.8251, 0.9663], ["O", 0.7082, 0.5681, 0.9145], ["O", 0.3947, 0.8512, 0.9077], ["O", 0.1432, 0.8086, 0.9647], ["O", 0.0509, 0.1813, 0.8212], ["O", 0.5864, 0.931, 0.8557], ["Sm", 0.9517, 0.6427, 0.933], ["O", 0.2189, 0.8359, 0.7202], ["O", 0.3623, 0.3262, 0.8189], ["Ga", 0.6419, 0.9832, 0.6693], ["Ga", 0.0702, 0.8016, 0.7489], ["Ga", 0.0757, 0.8475, 0.8661], ["O", 0.1783, 0.3386, 0.9618], ["O", 0.3596, 0.8825, 0.795], ["O", 0.5271, 0.8436, 0.703], ["O", 0.3163, 0.5553, 0.7683], ["O", 0.3244, 0.1705, 0.6504], ["O", 0.5049, 0.5089, 0.9653], ["Sm", 0.4181, 0.5939, 0.6838], ["Sm", 0.3151, 0.9824, 0.9386], ["Ga", 0.184, 0.1977, 0.6719], ["O", 0.278, 0.3486, 0.7039], ["O", 0.3235, 0.6748, 0.6504], ["O", 0.1317, 0.2235, 0.7614], ["Sm", 0.1193, 0.3877, 0.7341], ["Sm", 0.8518, 0.0294, 0.8558], ["Ga", 0.6291, 0.5323, 0.8768], ["O", 0.9962, 0.9241, 0.8412], ["O", 0.5085, 0.4884, 0.6505], ["O", 0.3187, 0.5681, 0.8326], ["O", 0.6933, 0.1573, 0.9017], ["O", 0.6781, 0.8473, 0.651], ["O", 0.8262, 0.6542, 0.6523], ["Sm", 0.2986, 0.0731, 0.8087], ["Sm", 0.6664, 0.2508, 0.7387], ["O", 0.4345, 0.4503, 0.8819], ["O", 0.1666, 0.9856, 0.7668], ["Sm", 0.8597, 0.3917, 0.8589], ["O", 0.2443, 0.6018, 0.7119], ["O", 0.8174, 0.6725, 0.9658], ["O", 0.8323, 0.1603, 0.9615], ["O", 0.0094, 0.0266, 0.6496], ["Sm", 0.2097, 0.336, 0.8602], ["Sm", 0.8932, 0.8554, 0.6856], ["O", 0.2287, 0.5202, 0.9037], ["Ga", 0.8364, 0.3122, 0.6717], ["O", 0.9932, 0.6574, 0.8522], ["O", 0.5039, 0.0043, 0.6494], ["O", 0.9069, 0.7661, 0.7751], ["Sm", 0.3072, 0.1986, 0.7373], ["Sm", 0.6045, 0.0051, 0.8065], ["Ga", 0.3854, 0.4973, 0.7995], ["O", 0.1672, 0.335, 0.6502], ["O", 0.9877, 0.286, 0.8749], ["O", 0.6709, 0.3413, 0.9627], ["Sm", 0.4852, 0.0601, 0.8729], ["Sm", 0.3643, 0.3433, 0.9301], ["O", 0.8176, 0.1576, 0.6486], ["O", 0.6841, 0.4615, 0.8437], ["O", 0.5054, 0.0018, 0.9639], ["O", 0.2599, 0.9168, 0.8504], ["Ga", 0.6899, 0.965, 0.7262], ["O", 0.9363, 0.7093, 0.7172], ["O", 0.4777, 0.2128, 0.9102], ["O", 0.1443, 0.0492, 0.6997], ["O", 0.7625, 0.9112, 0.808], ["O", 0.1577, 0.1875, 0.9047], ["O", 0.6831, 0.7161, 0.8614], ["O", 0.145, 0.8169, 0.6515], ["O", 0.0983, 0.6579, 0.7703], ["Ga", 0.9658, 0.2745, 0.8053], ["O", 0.3347, 0.1706, 0.9642], ["O", 0.6529, 0.6563, 0.6984], ["O", 0.8608, 0.4294, 0.909], ["O", 0.48, 0.2395, 0.7744], ["Ga", 0.6721, 0.2945, 0.9243], ["O", 0.8285, 0.919, 0.7318], ["Sm", 0.079, 0.6346, 0.6879], ["Sm", 0.1983, 0.6953, 0.8213], ["Ga", 0.3448, 0.6718, 0.9277], ["O", 0.0137, 0.998, 0.9622], ["O", 0.6046, 0.0007, 0.757], ["Ga", 0.0208, 0.0131, 0.9219], ["O", 0.9825, 0.4745, 0.6491], ["O", 0.8511, 0.9809, 0.9062], ["O", 0.5813, 0.5564, 0.7928], ["O", 0.9258, 0.4008, 0.707], ["O", 0.9127, 0.3056, 0.7671], ["O", 0.0802, 0.8778, 0.9074], ["O", 0.683, 0.3417, 0.6527], ["Ga", 0.5644, 0.3641, 0.8079], ["Sm", 0.658, 0.9671, 0.9315], ["O", 0.7305, 0.1206, 0.7004], ["Sm", 0.9598, 0.0054, 0.7765], ["Sm", 0.3282, 0.9969, 0.681], ["O", 0.7529, 0.4518, 0.7784], ["O", 0.0046, 0.4984, 0.9623]]}, "definitions": "The barrier for holes is the channel's valence edge less the insulator's, and that for electrons is the insulator's conduction edge less the channel's. By our own rule, the glass's valence edge passes over one filled level for every 20 anions, which in oxides usually puts it 0.2 to 0.7 eV under the highest, and with nitrogen can put it further. Its conduction edge passes over up to as many empty levels that are spread over fewer than ten atoms.", "run_times": ["r²SCAN and HSE06 on the channel's crystal in our DFT code (8 atoms): 8 s on 16 vCPUs (Intel Xeon).", "melt, quench and vibrations of the glass with PET-MAD, 6 runs (105 atoms): 1,373 to 2,282 s each on 4 vCPUs (AMD EPYC).", "r²SCAN relaxation of the glass in our DFT code, 6 runs (105 atoms): 150 to 548 s each on 16 vCPUs (AMD EPYC, Intel Xeon).", "levels of the glass in our DFT code, once with HSE06 and twice with dielectric-dependent PBE0, 6 runs (105 atoms): 307 to 929 s each on 16 vCPUs (AMD EPYC, Intel Xeon).", "melt and quench of the insulator on the channel with PET-MAD, 10 runs (280 atoms): 977 to 1,417 s each on 16 vCPUs (AMD EPYC, Intel Xeon).", "r²SCAN relaxation of the stack in our DFT code, 10 runs (376 atoms): 235 to 572 s each on 16 vCPUs (AMD EPYC, Intel Xeon)."]}